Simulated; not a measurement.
{"formula": "TiTaRhPt", "space_group": "I-4m2", "property": "orbital make-up of the electronic states", "method": {"name": "r²SCAN, with Löwdin's projections of the states", "program": "our DFT code", "known_error": "In our tests on 61 crystals, our DFT code and VASP agreed within 0.05 eV on a centre and 1 point on a share nine times in ten, but another choice of orbitals often changes a share by 10 to 60% of itself, and typically moves a centre by 0.1 eV, or by 0.3 for an early metal's d and 0.7 for a metal's p."}, "notes": ["Our DFT code projects the states on free atoms' orbitals, made orthogonal by Löwdin's method, and our own script averages over energy, so counts and shares are approximate.", "A shell's centre is the mean energy of the middle 80% of its filled states, over all its element's atoms, and its marks are the means around their 10% and 90% points. Its count includes its share of the bonds, so a formally empty shell has one too.", "Energies are from the Fermi level, and states are counted down to −12 eV, or −17 for Ti 3d and Ta 5d. A shell may have gaps between its marks, so its centre is a mean and needn't be a level. Weight in a distant band can pull a mark far out, and the centre too.", "Densities of states are of both spins, and are converged to about 5%, except beside narrow peaks and in dips. Those at the Fermi level are averaged over about 0.1 eV, so beside a steep edge they take in its tail.", "The rest of the states lies in shells that aren't named, such as most elements' outer s, or in no orbital, as between the atoms. Most metals' empty p shells aren't projected on, so their neighbours' counts and shares take in part of that weight.", "These states are calculated without spin–orbit coupling, which would split Pt 5d and Ta 5d."], "values": {"filled_shells": {"Ti 3d": {"electrons_per_atom": 2.9, "centre_eV": -2.22, "lower_mark_eV": -5.4, "upper_mark_eV": -0.3}, "Ta 5d": {"electrons_per_atom": 3.9, "centre_eV": -2.97, "lower_mark_eV": -5.7, "upper_mark_eV": -0.6}, "Rh 4d": {"electrons_per_atom": 8.2, "centre_eV": -3.28, "lower_mark_eV": -5.4, "upper_mark_eV": -1.5}, "Pt 5d": {"electrons_per_atom": 8.8, "centre_eV": -4.47, "lower_mark_eV": -5.7, "upper_mark_eV": -2.3}}, "states_at_the_fermi_level_per_eV_per_atom": 0.62, "mean_states_per_eV_per_atom_in_ranges_from_the_fermi_level": {"−1.5 to 0 eV": 0.71, "−0.3 to 0 eV": 0.59, "0 to 0.3 eV": 0.75, "0 to 1.5 eV": 1.1}, "shares_at_the_fermi_level_percent": {"Ti 3d": 40, "Ta 5d": 27, "Rh 4d": 13, "Pt 5d": 9, "the rest": 11}, "states_at_the_fermi_level_per_eV_per_atom_of_its_element": {"Ti 3d": 1.0, "Ta 5d": 0.67, "Rh 4d": 0.33, "Pt 5d": 0.22}}, "structure": {"cell": {"a": 3.856, "c": 8.342}, "sites": [["Ti", "2a", 0, 0, 0], ["Ta", "2c", 0, 0.5, 0.25], ["Rh", "2d", 0, 0.5, 0.75], ["Pt", "2b", 0, 0, 0.5]], "relaxed_in": "r²SCAN", "starting_structure": "a calculated one from the Alexandria database"}, "ground_state": {"method": "r²SCAN", "program": "our DFT code", "energy_above_hull_meV_per_atom": 107, "magnetic_order": "none"}, "notes_on_the_results": {"notes": ["Within 1.5 eV of the Fermi level the density of states, per eV and atom and averaged over about 0.1 eV, is highest (2.13) at +0.75 eV. It stays above half of that from +0.33 to +0.97 eV. Within 1.5 eV of the Fermi level it is lowest (0.59) at −0.15 eV."]}, "run_times": {"this_property": ["Our DFT code, r²SCAN single point with density of states (4 atoms, 10×10×10 k-mesh, 19×19×19 k-mesh for the density of states): 35 s on 4 vCPUs (AMD EPYC)."]}}